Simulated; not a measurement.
{"formula": "FeSb2", "space_group": "I4/mcm", "property": "Mössbauer parameters", "of": {"nucleus": "121Sb"}, "method": {"name": "r²SCAN", "program": "dft", "known_error": "In our tests its isomer shifts missed 16 measured ones by 0.5 mm/s on average, and its quadrupole couplings missed 83 measured ones of various elements, three of them Sb's, by 10% in the median."}, "notes": ["The parameters are for atoms at rest. Velocities are for the γ ray of 37.13 keV. The coupling is eQVzz, for the ground level's tabulated quadrupole moment Q of −543 mb (Stone, IAEA, INDC(NDS)-0833, 2021).", "The hyperfine field rests on the calculated magnetic order, leaves out its orbital and dipolar parts, and isn't given as a value. At Sb in Pd₂MnSb it was 15% too large (Phys. Rev. C 13, OSTI 7362589).", "The isomer shift is against InSb, from the density at the nucleus by a straight line that is fitted to the measured shifts of 16 sites. In our tests that line put InSb itself at +0.47 mm/s, and not at zero. How well it ranks similar crystals hasn't been tested.", "Spin–orbit coupling is left out, which can move the gradients at and beside Sb. In our tests it moved some heavy elements' by next to nothing, and Bi's in Bi₂Se₃ by over half.", "The gradients are those of the magnetic state, whose order, uneven filling of the orbitals or slight distortion can give a site a gradient or an asymmetry that the structure's symmetry forbids.", "The remaining notes are on the crystal's structure and ground state.", "A real form can lie above another if it is made at high pressure or temperature. DFT can also misrank two forms, as r²SCAN puts rutile above anatase, and hcp Co above bcc.", "r²SCAN puts the magnetic metals Cr, Fe and Co too low in energy beside many of their compounds, so one that has been made can seem unstable, most of all where that element is among its competing phases.", "r²SCAN can give a metal moments that are too large, or that the real one lacks, and can choose the wrong order."], "caution": "The crystal's structure or ground state is in some doubt; see the notes after the results.", "structure": {"cell": {"a": 6.646, "c": 5.581}, "sites": [["Fe", "4a", 0, 0, 0.25], ["Sb", "8h", 0.1577, 0.6577, 0]], "relaxed_in": "r²SCAN", "starting_structure": "a calculated one from the Materials Project"}, "values": {"sites": {"Sb": {"isomer_shift_mm_per_s": -2.35, "quadrupole_coupling_mm_per_s": 3.88, "Vzz_1e21_V_per_m2": -8.84, "asymmetry": 0.15, "Vzz_axis": "at right angles to c", "contact_hyperfine_field_T": null}}}, "ground_state": {"method": "r²SCAN", "program": "dft", "energy_above_hull_meV_per_atom": 247, "magnetic_order": "ferromagnetic"}, "notes_on_the_results": {"notes": ["At Sb the calculation gives a contact hyperfine field of +110.3 T, counted as positive along the crystal's net spin moment.", "By Löwdin's projections, Sb's valence shell holds 1.81 s and 3.36 p electrons, of which the p orbital along the axis of Vzz holds 1.23 electrons, and the two across it 1.06 each on average. These counts move charge from anions to cations, so they compare only between sites with like neighbours, and to about 0.03 electron. In our tests an imbalance of under 0.2 electron followed the gradient poorly. In a few test crystals an s electron was worth about −19 mm/s of shift, and a p electron +1.", "The remaining notes are on the crystal's structure and ground state.", "Another structure of this formula, a measured one (COD 9012543) in space group Pnnm, lies 171 meV per atom below the crystal."]}, "run_times": {"this_property": ["r²SCAN single point with electric field gradients, 2 runs (6 atoms, spin-polarised): 45 s (1,536 k-points) and 52 s (15×15×15 k-mesh) on 16 vCPUs (AMD EPYC).", "r²SCAN single point (6 atoms, 9×9×9 k-mesh, spin-polarised): 66 s on 4 vCPUs (AMD EPYC).", "Together these used 30 vCPU-minutes."]}}